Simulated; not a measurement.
{"formula": "AgAlSn", "space_group": "P-1", "property": "relaxed structure and formation energy", "method": {"name": "r²SCAN", "program": "dft", "known_error": "On alloys and other crystals with few anions or none in our tests, it missed measured formation enthalpies by 0.05 eV per atom and volumes by 1.5% on average. Its competing phases and elements may have used any of our builds. Put on one zero, their energies agreed within 0.13 meV per atom in nine of ten, but about one magnetic run in fifty ended in another state."}, "notes": ["A learned potential took the relaxation's first steps, and DFT finished it. No distortion of lower symmetry was looked for, except any that an order of spins or orbitals brings, so the crystal may be unstable against one.", "The values with spin–orbit coupling rest on a further run, with no atom moved. All the others leave it out.", "The hull is built from a list of measured and predicted phases of these elements, in the same method. Most of those were relaxed by a learned potential and then loosely by DFT, which in a few left the potential's cell as it was.", "In our tests the cohesive energies of 22 transition metals missed by 0.4 eV per atom on average, and a compound carries its elements' errors in proportion.", "The states at the Fermi level are averaged over about 0.1 eV.", "The crystal's structure is within 0.1 Å of space group C2/m.", "The formation energy is relative to fcc Ag, fcc Al and grey Sn.", "Our list of phases has no other structure of this formula, so none was compared.", "r²SCAN puts grey tin, the reference for Sn, about 0.1 eV per atom too far below white tin, the metal (against the real difference in Mehl et al., arXiv:2010.07168). So a metal's formation energy can be about 0.1 eV too high for each Sn atom, as our fit to measured intermetallics also finds, with a wide scatter. That changes its energy above the hull only where elemental Sn is a competing phase."], "structure": {"cell": {"a": 3.181, "b": 4.725, "c": 8.965, "alpha": 77.47, "beta": 80.08, "gamma": 70.47}, "sites": [["Ag", "2i", 0.0166, 0.2848, 0.1843], ["Al", "2i", 0.3333, 0.7606, 0.0746], ["Sn", "2i", 0.3243, 0.2312, 0.6235]], "relaxed_in": "r²SCAN", "before_relaxation": {"source": "a calculated one from the Alexandria database", "space_group": "P-1", "cell": {"a": 3.104, "b": 4.803, "c": 9.113, "alpha": 79.39, "beta": 81.7, "gamma": 71.61}, "sites": [["Ag", "2i", 0.0195, 0.29, 0.1863], ["Al", "2i", 0.3365, 0.7647, 0.0744], ["Sn", "2i", 0.3209, 0.2244, 0.6207]]}}, "values": {"formation_energy_eV_per_atom": 0.105, "energy_above_hull_meV_per_atom": 134, "cohesive_energy_eV_per_atom": 3.14, "band_gap_eV": 0.0, "states_at_fermi_level_per_eV_per_atom": 0.36, "unenhanced_sommerfeld_coefficient_mJ_per_K2_per_mol_of_atoms": 0.85, "density_g_per_cm3": 6.83, "volume_Å3_per_atom": 20.53, "magnetic_order": "none", "formation_energy_with_spin_orbit_eV_per_atom": 0.106, "band_gap_with_spin_orbit_eV": 0.0, "states_at_fermi_level_with_spin_orbit_per_eV_per_atom": 0.36, "dimensions_of_bonding": 3, "is_polar": false, "nearest_neighbours_Å": {"Ag–Al": 2.68, "Ag–Sn": 2.96}, "neighbours": {"Ag": "5 Al (1 at 2.68, 2 at 2.69 and 2 at 2.82 Å), 3 Sn (1 at 2.96, 1 at 3.05 and 1 at 3.06 Å) and 2 Ag at 3.18 Å", "Al": "5 Ag (1 at 2.68, 2 at 2.69 and 2 at 2.82 Å), 5 Al (2 at 2.80, 1 at 2.86 and 2 at 3.18 Å) and 2 Sn at 3.10 and 3.12 Å [cuboctahedron]", "Sn": "3 Ag (1 at 2.96, 1 at 3.05 and 1 at 3.06 Å), 2 Al at 3.10 and 3.12 Å and 5 Sn (2 at 3.18, 1 at 3.25 and 2 at 3.35 Å)"}, "lowest_mixture_of_other_formulas": [{"formula": "AgAl", "space_group": "Pmmn", "share_of_atoms": 0.667, "formation_energy_eV_per_atom": -0.043, "structure_is_from": "Alexandria"}, {"formula": "Sn", "share_of_atoms": 0.333}], "energy_above_that_mixture_meV_per_atom": 134}, "notes_on_the_results": {"notes": ["No lower state came from starting with parallel spins."]}, "run_times": {"relaxation_and_ground_state": ["The learned potential PET-MAD, first guess at the structure, which DFT may not use (6 atoms): 12 s on 4 vCPUs (AMD EPYC).", "r²SCAN single point, 2 runs (6 atoms): 10 s (80 k-points, spin-polarised) and 21 s (288 k-points, light settings) on 4 vCPUs.", "r²SCAN single point, 2 runs (6 atoms, 288 k-points, spin-polarised, light settings): 9 to 13 s each on 16 vCPUs (Intel Xeon).", "r²SCAN relaxation, 2 runs (6 atoms): 33 s (320 k-points, 11 steps) and 35 s (864 k-points, 7 steps) on 16 vCPUs (Intel Xeon).", "r²SCAN single point with band energies (6 atoms, 432 k-points, bands at 958 k-points): 23 s on 16 vCPUs (Intel Xeon).", "r²SCAN single point with density of states (6 atoms, 162 k-points, 1,296-point k-mesh for the density of states): 15 s on 16 vCPUs (Intel Xeon).", "r²SCAN+SOC single point with density of states (6 atoms, 162 k-points, 1,296-point k-mesh for the density of states): 46 s on 16 vCPUs (Intel Xeon).", "Together these used 49 vCPU-minutes."]}}